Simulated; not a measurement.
{"formula": "InGa2UCl8", "space_group": "P2/m", "property": "effective masses", "method": {"name": "r²SCAN+rVV10 without spin–orbit coupling or phonons, as the bare bands' conductivity masses, averaged over each edge's carriers at 300 K", "program": "The DFT code and BoltzTraP2 26.3.1"}, "notes": ["A carrier's mass is the harmonic mean over directions.", "The distance to the next band is the least at one k-point, among the states within 0.1 eV of the edge.", "The moments are held in their order, which a real crystal may have lost at 300 K. Another order, even of nearly the same energy, can halve or double a heavy mass.", "Values are capped at 50 mₑ. A heavier mass is only rough, and the interpolation's noise can make it far too light.", "In reality an actinide's 5f bands are much changed by spin–orbit coupling and by correlation, which are left out, so the figures for any edge that is made of them are only a rough guide.", "The remaining notes are on the crystal's structure and ground state.", "A partly filled 5f shell has several states in r²SCAN, and a calculation can end in one that is up to 0.1 eV per atom above the lowest, with another gap and another ranking of the magnetic orders. In our tests against measurement, r²SCAN bound uranium's fluorides and chlorides too strongly, by 0.06 to 0.24 eV per atom, and most at its highest valences.", "The ground state's moments on uranium are the spins alone, without the orbital moments that spin–orbit coupling brings. The real moments on uranium, and their order, may be quite different, or they may vanish.", "r²SCAN puts the filled 5f levels of uranium too high and the empty ones too low, so the real gap may be much wider than r²SCAN's, as it was by 1.5 to 2 eV in our tests of three dioxides.", "With spin–orbit coupling a gap in r²SCAN+rVV10 is usually too narrow, so it needn't be nearer the real one than the gap without.", "r²SCAN+rVV10 can choose the wrong magnetic order, or give one to a crystal that really has none."], "caution": "Some of these results are doubtful; see the notes after them.", "values": {"electron_mass_mₑ": "over 50", "electron_masses_by_direction_mₑ": {"along b": "over 50", "at 9° from c": "over 50", "at 9° from the normal to the bc plane": "over 50"}, "electron_mass_within_layers_mₑ": "over 50", "electron_density_of_states_mass_mₑ": 18, "effective_density_of_conduction_states_at_300_K_per_cm3": 1.9e+21, "distance_to_the_next_conduction_band_of_its_spin_eV": 0.06, "hole_mass_mₑ": 4.7, "hole_masses_by_direction_mₑ": {"at 4° from a": 3.0, "along b": 4.3, "at 4° from the normal to the ab plane": 16}, "hole_mass_within_layers_mₑ": 4.8, "hole_density_of_states_mass_mₑ": 3.8, "effective_density_of_valence_states_at_300_K_per_cm3": 1.9e+20, "distance_to_the_next_valence_band_of_its_spin_eV": 0.01}, "structure": {"cell": {"a": 6.889, "b": 8.924, "c": 6.236, "beta": 95.14}, "sites": [["In", "1a", 0, 0, 0], ["Ga", "2l", 0.5, 0.2167, 0.5], ["U", "1b", 0, 0.5, 0], ["Cl", "2m", 0.2519, 0, 0.4265], ["Cl", "2n", 0.2008, 0.5, 0.3549], ["Cl", "4o", 0.2221, 0.2922, 0.8806]], "relaxed_in": "r²SCAN+rVV10", "starting_structure": "a calculated one from the Alexandria database"}, "ground_state": {"method": "r²SCAN+rVV10", "program": "dft", "energy_above_hull_meV_per_atom": 206, "magnetic_order": "antiferromagnetic", "kind_of_order_is_decided_in_this_method": false}, "notes_on_the_results": {"notes": ["Electrons: 100 mₑ along b, 200 at 9° from c and 290 at 9° from the normal to the bc plane, with a harmonic mean of 170. Within the layers the mass runs from 100 mₑ along b to 260 along [101], with a harmonic mean of 150. Their density-of-states mass, with all bands and valleys, is 18.1 mₑ. At the edge's own wavevector, the next band of its spin lies 0.08 eV higher. Among the states within 0.1 eV of the edge, that vertical distance falls to about 0.06 eV.", "The gap of these bands, 0.97 eV, is well under HSE06's, 1.65, so their edges may be other states than the real ones, or have other shapes.", "The magnetic cell is twice as large as the crystal's primitive cell. That folds the bands, so the next band can be the same one, brought from another wavevector.", "The remaining notes are on the crystal's structure and ground state.", "The crystal's relaxation moved far from the starting structure.", "The magnetic order is undecided, since the lowest states are too close to rank with confidence.", "The gap depends on the order: in r²SCAN+rVV10 and on the same k-points, another state, with a net moment of 1.0 μB per formula unit, has a gap that is 0.07 eV narrower."], "on_the_method": {"known_error": "We have no test on magnets or on bands as narrow as its electrons' and holes', whose masses depend strongly on the functional, and whose real carriers often hop as small polarons."}}, "run_times": {"this_property": ["r²SCAN+rVV10 single point with band energies, 5 runs (24 atoms, 54 k-points, spin-polarised): from 45 s (bands at 24 k-points) to 3.8 min (bands at 320 k-points) on 16 vCPUs (Intel Xeon), summing to 10 min.", "BoltzTraP2, band interpolation and Boltzmann transport (24 atoms, 26 bands, 190 irreducible k-points): 6 s on 4 vCPUs (Intel Xeon).", "Together these used 2.8 vCPU-hours."]}}